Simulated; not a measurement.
{"formula": "Ca4RuO6", "space_group": "R-3c", "property": "electric field gradients and quadrupole couplings", "method": {"name": "r²SCAN", "program": "dft", "known_error": "In our tests on 74 crystals, none a known magnet or with a U, 83 quadrupole couplings lay typically 10% from the measured ones, but small ones can be far off, and in four salts with nearly degenerate d orbitals Fe's Mössbauer splittings were mostly 1.6 to 3 times too large."}, "notes": ["The gradients are for atoms at rest. Vzz is the tensor's principal value of largest size. A coupling is the size of eQVzz/h, for the isotope's tabulated quadrupole moment Q (Stone, IAEA, INDC(NDS)-0833, 2021). A site's number counts its element's sites in the structure's order.", "The gradients are those of the magnetic state, whose order, uneven filling of the orbitals or slight distortion can give a site a gradient or an asymmetry that the structure's symmetry forbids. Where it makes a site's atoms differ, the largest is given. An NQR line leaves out the hyperfine field of that order, which would split it.", "The remaining notes are on the crystal's structure and ground state.", "r²SCAN can choose the wrong magnetic order, or give one to a crystal that really has none."], "caution": "The crystal's structure or ground state is in some doubt; see the notes after the results.", "structure": {"cell": {"a": 9.36, "c": 11.048}, "sites": [["Ca", "6a", 0, 0, 0.25], ["Ca", "18e", 0.3591, 0, 0.25], ["Ru", "6b", 0, 0, 0], ["O", "36f", 0.0331, 0.1915, 0.397]], "relaxed_in": "r²SCAN", "starting_structure": "a calculated one from the Alexandria database"}, "values": {"sites": {"Ca1": {"Vzz_1e21_V_per_m2": -5.67, "asymmetry": 0.0, "isotope": "43Ca", "quadrupole_coupling_size_MHz": 5.6, "highest_NQR_line_MHz": 1.2}, "Ca2": {"Vzz_1e21_V_per_m2": -2.4, "asymmetry": 0.28, "isotope": "43Ca", "quadrupole_coupling_size_MHz": 2.37, "highest_NQR_line_MHz": 0.503}, "Ru": {"Vzz_1e21_V_per_m2": -19.1, "asymmetry": 0.0, "isotope": "101Ru", "quadrupole_coupling_size_MHz": 212, "highest_NQR_line_MHz": 63.7}, "O": {"Vzz_1e21_V_per_m2": 5.91, "asymmetry": 0.51, "Vzz_axis": "towards a neighbouring Ru", "isotope": "17O", "quadrupole_coupling_size_MHz": 3.66, "highest_NQR_line_MHz": 1.05}}}, "ground_state": {"method": "r²SCAN", "program": "dft", "energy_above_hull_meV_per_atom": 15, "magnetic_order": "antiferromagnetic"}, "notes_on_the_results": {"notes": ["By Löwdin's projections, O's p orbital along the axis of Vzz holds 1.56 electrons, and the two across it 1.72 each on average. These counts move charge from anions to cations, so they compare only between sites with like neighbours, and to about 0.03 electron. So small an imbalance says little about the gradient.", "The remaining notes are on the crystal's structure and ground state.", "Without a U, the gap in r²SCAN of a compound with moments on an open d shell can be several times too narrow.", "The ground state leaves out spin–orbit coupling, which is strong on Ru, and can change or remove the moments, and with them the order and any gap."]}, "run_times": {"this_property": ["r²SCAN single point with electric field gradients (22 atoms, 128 k-points, spin-polarised): 13 s on 16 vCPUs (AMD EPYC).", "r²SCAN single point (22 atoms, 128 k-points, spin-polarised): 30 s on 16 vCPUs (AMD EPYC).", "Together these used 11 vCPU-minutes."]}}